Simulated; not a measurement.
{"formula": "SrCu4Sn12", "space_group": "Im-3", "property": "Bader charges", "method": {"name": "r²SCAN, with Bader's analysis of the density", "program": "our DFT code", "known_error": "In our tests on over 100 crystals, our DFT code's and VASP's mean charges of an element differed by 0.01 e in the median, and by about 0.3 e at most, in perchlorates, where our DFT code's match a calculation with all the electrons."}, "notes": ["A Bader charge is not an oxidation state: in a salt it's usually smaller, and in an alloy it also counts how the atoms share the space.", "Our own script averages the atoms' charges, and gives any maximum of the density on a bond between two like atoms of a non-metal or metalloid to those atoms.", "Electrons between the atoms, as in an electride, count as an atom's unless the density has a maximum there.", "The values leave out spin–orbit coupling.", "The remaining notes are on the crystal's structure and ground state.", "r²SCAN puts grey tin, the reference for Sn, about 0.1 eV per atom too far below white tin, the metal (against the real difference in Mehl et al., arXiv:2010.07168). So a metal's formation energy can be about 0.1 eV too high for each Sn atom, as our fit to measured intermetallics also finds, with a wide scatter. That changes its energy above the hull only where elemental Sn is a competing phase."], "values": {"mean_charges_e": {"Sr": 1.38, "Cu": -0.43, "Sn": 0.03}, "mean_basin_volumes_Å3": {"Sr": 20.6, "Cu": 16.5, "Sn": 27.1}}, "structure": {"cell": {"a": 9.37}, "sites": [["Sr", "2a", 0, 0, 0], ["Cu", "8c", 0.25, 0.25, 0.25], ["Sn", "24g", 0, 0.1638, 0.3442]], "relaxed_in": "r²SCAN", "starting_structure": "a calculated one from the Alexandria database"}, "ground_state": {"method": "r²SCAN", "program": "our DFT code", "energy_above_hull_meV_per_atom": 86, "magnetic_order": "none"}, "run_times": {"this_property": ["Our DFT code, r²SCAN single point with Bader charges (17 atoms, 6×6×6 k-mesh): 55 s on 4 vCPUs (Intel Xeon)."]}}